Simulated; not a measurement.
{"formula": "SrCa2IrO5", "space_group": "Immm", "property": "Bader charges", "method": {"name": "r²SCAN, with Bader's analysis of the density", "program": "our DFT code", "known_error": "In our tests on over 100 crystals, our DFT code's and VASP's mean charges of an element differed by 0.01 e in the median, and by about 0.3 e at most, in perchlorates, where our DFT code's match a calculation with all the electrons."}, "notes": ["Sites are numbered by element in the order of the structure's list, and are given only where an element's atoms differ by 0.05 e or more.", "A Bader charge is not an oxidation state: in a salt it's usually smaller, and in an alloy it also counts how the atoms share the space.", "Our own script averages the atoms' charges, and gives any maximum of the density on a bond between two like atoms of a non-metal or metalloid to those atoms.", "The values leave out spin–orbit coupling.", "The remaining notes are on the crystal's structure and ground state.", "The ground state leaves out spin–orbit coupling, which may narrow its gap.", "r²SCAN can choose the wrong magnetic order, or give one to a crystal that really has none."], "caution": "The crystal's structure or ground state is in some doubt; see the notes after the results.", "structure": {"cell": {"a": 3.746, "b": 5.716, "c": 11.318}, "sites": [["Sr", "2a", 0, 0, 0], ["Ca", "4j", 0.5, 0, 0.2855], ["Ir", "2c", 0.5, 0.5, 0], ["O", "2d", 0.5, 0, 0.5], ["O", "8l", 0, 0.2425, 0.3669]], "relaxed_in": "r²SCAN", "starting_structure": "a calculated one from the Alexandria database"}, "values": {"mean_charges_e": {"Sr": 1.62, "Ca": 1.55, "Ir": 1.73, "O": -1.29}, "charges_of_unlike_sites_e": {"O1": -1.12, "O2": -1.33}, "mean_basin_volumes_Å3": {"Sr": 17.5, "Ca": 11.7, "Ir": 11.5, "O": 13.8}}, "ground_state": {"method": "r²SCAN", "program": "our DFT code", "energy_above_hull_meV_per_atom": 52, "magnetic_order": "antiferromagnetic"}, "notes_on_the_results": {"notes": ["The remaining notes are on the crystal's structure and ground state.", "In r²SCAN, a gap as narrow as this crystal's is often half the real one, or less."]}, "run_times": {"this_property": ["Our DFT code, r²SCAN single point with Bader charges (36 atoms, 108 k-points, spin-polarised): 2.2 min on 16 vCPUs (Intel Xeon)."]}}